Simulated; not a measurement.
{"formula": "Hf2PtAg3", "space_group": "P4mm", "property": "plasma frequency and Fermi velocity", "method": {"name": "r²SCAN", "program": "The DFT code and BoltzTraP2 26.3.1", "known_error": "In our tests on 28 metals, its plasma frequencies missed the measured ones by 13% in the median and were mostly too high, most of all in the magnets Fe and FeSn, at 1.7 and 2.6 times the measured."}, "notes": ["BoltzTraP2 interpolated the bands from 630 irreducible k-points. The sums over the Fermi surface are at 300 K, without spin–orbit coupling. The plasma frequency is Drude's, unscreened. All electrons are taken to have one mean free path λ, which isn't calculated. Correlations that make electrons heavier are left out.", "These are the figures of the magnetic order that is given, and can change much with that order.", "The remaining notes are on the crystal's structure and ground state.", "r²SCAN can give a metal moments that are too large, or that the real one lacks, and can choose the wrong order."], "caution": "The crystal's structure or ground state is in some doubt; see the notes after the results.", "values": {"plasma_frequency_eV": 3.19, "rms_fermi_velocity_1e5_m_per_s": 5.15, "resistivity_times_mean_free_path_1e-16_ohm_m2": 26.2, "lowest_plasma_frequency_eV": 1.89, "highest_plasma_frequency_eV": 3.67, "resistivity_times_mean_free_path_along_best_axis_1e-16_ohm_m2": 20.1, "resistivity_times_mean_free_path_along_worst_axis_1e-16_ohm_m2": 67.1}, "structure": {"cell": {"a": 3.51, "c": 8.793}, "sites": [["Hf", "1a", 0, 0, 0], ["Hf", "1b", 0.5, 0.5, 0.4799], ["Pt", "1a", 0, 0, 0.3359], ["Ag", "1a", 0, 0, 0.6656], ["Ag", "1b", 0.5, 0.5, 0.1617], ["Ag", "1b", 0.5, 0.5, 0.8232]], "relaxed_in": "r²SCAN", "starting_structure": "a calculated one from the Open Quantum Materials Database"}, "ground_state": {"method": "r²SCAN", "program": "dft", "energy_above_hull_meV_per_atom": 83, "magnetic_order": "antiferromagnetic", "kind_of_order_is_decided_in_this_method": false}, "notes_on_the_results": {"notes": ["The plasma frequency is 3.67 eV in the ab plane and 1.89 along c, with a root mean square of 3.19. On their own k-mesh, these sums have 0.26 states per eV and atom at the Fermi level.", "The resistivity times λ is 20.1 × 10⁻¹⁶ Ω m² in the ab plane and 67.1 along c, with a harmonic mean of 26.2.", "The remaining notes are on the crystal's structure and ground state.", "The magnetic order is undecided, since the lowest states are too close to rank with confidence."]}, "run_times": {"this_property": ["r²SCAN single point with band energies, 8 runs (12 atoms, 392 k-points, spin-polarised): from 26 s (bands at 56 k-points) to 2.9 min (bands at 320 k-points) on 16 vCPUs, summing to 12 min.", "BoltzTraP2, band interpolation and Boltzmann transport, 4 runs (12 atoms, 10 bands): from 5 s (56 irreducible k-points) to 12 s (630 irreducible k-points) on 4 vCPUs (AMD EPYC), summing to 33 s.", "Together these used 3.3 vCPU-hours."]}}